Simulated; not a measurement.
{"formula": "Na3BP2", "space_group": "P2_1/c", "property": "point defect", "of": {"defect": "S on P's site", "site": ["P", "4e", 0.002, 0.7241, 0.3644]}, "method": {"name": "HSE06 supercell at one k-point, with the atoms held where r²SCAN left them after a search in PBEsol, and corrected for its size", "program": "VASP 6.6.1, with our DFT code for the band gap and the permittivities, and pydefect 0.10.1 for the correction"}, "notes": ["Charges from +1 to −1 were calculated, in a supercell of 72 atoms whose images lie 11.6 Å apart. There, at one mean-value k-point, away from Γ, VASP relaxed eleven defect structures with PBEsol, and then, with r²SCAN, the best at each charge that the defect held. A relaxation stops, often at its first step in the second functional, once it is predicted to gain under 4 meV more in the first or 8 meV in the second, and that gain is counted. One that runs out of steps may have up to 50 meV left. The size correction (after Kumagai and Oba) uses a static permittivity of 7.0 to 12.3 by axis. Of two sites it is on the one that is lowest at a charge of +1, by 0.02 eV in PBEsol. Its other charges were started only there, and on another site its levels may differ.", "Only the nearest neighbours are listed, so longer bonds may be left out.", "The remaining notes are on the crystal's structure and ground state.", "The gap in r²SCAN is typically 20 to 30% too narrow, by our tests."], "caution": "Some of these results are doubtful; see the notes after them.", "values": {"host_band_gap_eV": 2.61, "stable_charges": [1, 0, -1], "transition_levels": [{"charges": "+1/0", "above_valence_band_eV": 1.98, "below_conduction_band_eV": 0.63}, {"charges": "0/-1", "above_valence_band_eV": 2.09, "below_conduction_band_eV": 0.52}]}, "structure": {"cell": {"a": 6.97, "b": 9.227, "c": 9.112, "beta": 110.91}, "sites": [["Na", "4e", 0.2226, 0.0258, 0.3898], ["Na", "4e", 0.2417, 0.0676, 0.9761], ["Na", "4e", 0.2628, 0.7144, 0.1823], ["B", "4e", 0.226, 0.1715, 0.6821], ["P", "4e", 0.002, 0.7241, 0.3644], ["P", "4e", 0.4475, 0.0605, 0.732]], "relaxed_in": "r²SCAN", "starting_structure": "a measured one from the Crystallography Open Database"}, "ground_state": {"method": "r²SCAN", "program": "our DFT code", "energy_above_hull_meV_per_atom": 6, "magnetic_order": "none"}, "notes_on_the_results": {"notes": ["VASP then ran HSE06 on four of the defect's structures and on the perfect cell, with the atoms held. Those are the states that were stable in r²SCAN or might become so, and the hybrid hasn't tested any other charge. The valence-band top is the perfect cell's highest level, moved by r²SCAN's step from its k-point to the true top, and the gap of 2.6 eV is HSE06's by our DFT code.", "As the Fermi level rises through the gap, the defect's charge goes from +1 to 0, then −1. (+1/0) lies 1.98 eV above the valence-band top and 0.63 eV below the conduction-band bottom. (0/−1) lies 2.09 eV above the valence-band top and 0.52 eV below the conduction-band bottom.", "Counting from the valence-band top, the study from r²SCAN's energies, in the same gap, has (+1/0) at 1.45 eV; (0/−1) unsettled at 2.56 eV. That study's energy at a charge of 0 isn't plain r²SCAN's, whose self-interaction tends to spread a carrier. The trapped electron's energy is taken from its orbital, as calculated in the same structure without that carrier.", "At a charge of +1, it has 1 B at 1.72 Å, where P had 1 B at 1.78 Å. At a charge of 0, with one unpaired electron and 57% of the atoms' spin on one B, it has 1 B at 1.81 Å, where P had 1 B at 1.78 Å, and lies 0.3 Å off the site. At a charge of −1, it has 1 B at 1.91 Å and 4 Na at 2.71 to 2.76 Å, where P had 1 B at 1.78 Å and 2 Na at 2.87 Å, and lies 0.5 Å off the site, and one B atom has moved 0.8 Å off its site.", "With self-interaction taken out, the study in r²SCAN traps an electron 1.16 eV from the conduction-band bottom, at a charge of 0. Methods can differ by half an eV or more on such a carrier, even on one structure.", "The charge 0 is stable by only 0.05 eV, which is within this method's error, so it may not be stable at all. In the study in r²SCAN, the last electron at a charge of −1 is bound hardly more deeply, if at all, than one that traps itself in the perfect crystal, which gains perhaps 0.22 eV with its self-interaction avoided. So it may belong or pass to the host, and that charge may not be stable. HSE06 often makes so wide a gap too narrow, by a few tenths of an eV or, in the widest, by over 2 eV, so levels may lie further from one edge or both than is given, and one just inside the true gap may be missed.", "The remaining notes are on the crystal's structure and ground state.", "An estimate puts this formula's other structure higher. It rests on a stored DFT result in our DFT code's r²SCAN+rVV10, shifted by a fit to the scale of our DFT code's r²SCAN. Only the shift depends on a structure that a learned potential relaxed."], "on_the_method": {"known_error": "Twenty donors' levels were 0.13 eV from measured ones on average, but the eight deeper than 0.1 eV were 0.3 off and the worst 1.2."}}, "run_times": {"this_property": ["Our DFT code, r²SCAN single point (24 atoms, 20 k-points): 23 s on 4 vCPUs (AMD EPYC 7R43).", "Our DFT code, HSE06 single point with band energies (24 atoms, 20 k-points, bands at 4 k-points): 3.0 min on 32 vCPUs (Intel Xeon).", "Our DFT code, r²SCAN single point with band energies (24 atoms, 40 k-points, bands at 4 k-points): 9 s on 16 vCPUs (AMD EPYC).", "Our DFT code, r²SCAN DFPT Γ-point phonons, permittivity and Born charges with their ground state (24 atoms, 24 k-points, further k-points of its own for the field's response): 60 s on 16 vCPUs (AMD EPYC).", "pydefect, finite-size charge corrections, 15 runs: 2 to 3 s each on 4 vCPUs (AMD EPYC), summing to 33 s.", "Its runs, timed or not, include those on the perfect crystal, and the semilocal search for the defect's structures."]}}